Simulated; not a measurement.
{"step": "Al(Me-amd)I* → AlI* + Me-amd*", "abbreviations": {"Me-amd": "N,N'-dimethylacetamidinate, C4H9N2"}, "face": "η₂-CuAl(001)", "about": "Part of a network of reactions for the thermal atomic layer deposition of CuAl on itself. The slab was cut from the crystal at rev-vdW-DF2's lattice (a = 12.064, b = 4.085, c = 6.914 Å), and is 11.3 Å thick, with its lowest 70% of atoms held and Al and Cu outermost. That cell is monoclinic, with β = 124.9°. In rev-vdW-DF2 it had the lowest surface energy of 43 endings of 6 low-index faces that aren't polar, each in its smallest cell, at chemical potentials midway between those of the film's equilibria with its two neighbouring solids. In rev-vdW-DF2's tests of this slab with Cl, CO and an adatom, a finer k-mesh than the energies' moved an energy of adsorption by up to 0.02 eV (1.6%), a wider cell (where the site was the same) by 0.01 eV (1.1%), and more held layers by 0.05 eV (3.6%), where the percentages are of those energies' mean size. The film is taken to be this form of the crystal, though it may grow in another, or be amorphous.", "method": "Plane-wave PAW DFT in our DFT code. rev-vdW-DF2 made the structures and vibrations, from starts that learned potentials proposed, and r²SCAN+rVV10, optB88-vdW and RPBE are single points on those structures. optB88-vdW is close kin to rev-vdW-DF2, so their agreement shows little, and RPBE has no dispersion, so it binds large fragments too weakly. A star marks what is adsorbed. Each fragment is alone in its cell on a clean face, where a film that grows is crowded and rough. Energies are electronic, with no zero-point energy unless they say so. The slab is Al60Cu55, with its lowest 80 atoms held, in a cell of 1.23 nm² by 30 Å, with a dipole correction. Its k-mesh is 2×2 shifted for structures and 3×3 shifted for energies, which are extrapolated from a Gaussian smearing of 0.2 eV. Each energy had a search for lower electronic states. rev-vdW-DF2's also tested for a magnet, and the other methods have spin only where it found one. Wavenumbers are with the slab held still, so by the reduced mass the stretch of a bond to one of its atoms is too low, by up to about half where that atom is much the lighter. Reactants and products are each at their lowest found, and apart, from runs that aren't among those timed here. Atoms count as bonded within 1.22 times the sum of their covalent radii plus 0.1 Å, and hollows of different stacking aren't told apart.", "search": "The learned potential PET-MAD began 32 scans, and refined the lowest, which it also tried at 24 other places. Another learned potential climbed from 32 copies of the lowest tops. DFT tried 2 of the lowest paths, and a lower one may exist. Moves between sites and conformers are taken to be faster than the step. One calculator jumped between all these structures, which is the likely cause of any warning on its trajectory's energy.", "known_errors": ["Against 15 barriers of small molecules on Ru, Rh, Ir and NiAl, derived from measurements (three are those of functionals that match molecular beams, one of them RPBE), the mean absolute error was 0.41 eV (46% of the mean size) in rev-vdW-DF2, 0.50 (55%) in r²SCAN+rVV10, 0.35 (39%) in optB88-vdW and 0.16 (18%) in RPBE. On average rev-vdW-DF2 put the 7 from the gas 0.56 eV (77%) too low, the 5 splittings on the surface 0.29 eV (31%) too low and the 3 recombinations 0.28 eV (22%) too high. In rev-vdW-DF2, 29 differences between them of over 0.2 eV (0.87 on average) were 58% off, and 86% had the right sign. So rev-vdW-DF2 missed our pass mark (0.2 eV and 25%, with differences under 50% off and 85% right in sign). RPBE met it. Trends between faces are barely tested. No measured case had a halogen, a precursor or a large ligand, or was on Mo or a silicide.", "In all 26 whole reactions that were checked against tabulated enthalpies (of metal halides, carbonyls and RuO₄), all four methods put the way from the gaseous precursor to the film too far uphill, by a mean 1.6 to 1.9 eV a molecule (47% to 57% of the mean size). Their spread doesn't show this error, and how it's shared among the steps is unknown.", "A random 162 steps were searched again on PET-MAD alone, about three times as hard and from another seed. In rev-vdW-DF2 its top was over 0.1 eV lower (about 14% of a typical barrier) in 24, and that much higher in 11. Only 10 of the lower ones were converged saddles that lead to the products, and those were at most 0.5 eV lower.", "As a test of the program alone, VASP made r²SCAN+rVV10 single points on the same structures for 1099 steps of smaller fragments without spin. Its barriers differed from our DFT code's by a mean 0.004 eV (0.6% of their mean size), and by at most 0.03."], "outcome": "The top is a saddle that was converged on DFT's forces, with a negative curvature along its mode. DFT relaxations from its two sides gave the structures before and after it. Those could stop at 0.05 eV/Å, so either may be a shelf and no true minimum.", "top_above_the_reactants_eV": {"rev-vdW-DF2": 0.96, "r²SCAN+rVV10": 1.09, "optB88-vdW": 0.97, "RPBE": 0.73, "range": "0.36 eV, 38% of their mean size (0.13 eV without RPBE)"}, "reaction_energy_eV": {"rev-vdW-DF2": 0.36, "r²SCAN+rVV10": 0.5, "optB88-vdW": 0.39, "RPBE": 0.07, "range": "0.43 eV, 130% of their mean size (0.14 eV without RPBE)", "signs": "agree"}, "rates": {"about": "By transition-state theory, at kT/h over the highest in free energy of the top and the two sides, with no tunnelling, diffusion or count of equivalent paths. Where two fragments meet, a constant is per site, and is to be multiplied by both coverages. The adsorbate's atoms vibrate harmonically on a rigid slab, with imaginary modes and those under 50 cm⁻¹ raised to that, which understates the entropy of what is loosely bound.", "°C": [200, 300, 400], "forward": {"rev-vdW-DF2_zero_point_change_to_the_top_eV": 0.01, "rev-vdW-DF2_prefactor_over_the_top_at_300_°C_per_s": "5.7e+13", "log10_rate_constant_per_s": {"rev-vdW-DF2": [3.4, 5.3, 6.6], "r²SCAN+rVV10": [2.1, 4.1, 5.6], "optB88-vdW": [3.3, 5.1, 6.5], "RPBE": [5.9, 7.3, 8.3], "range": [3.8, 3.2, 2.7], "range_without_RPBE": [1.3, 1.2, 1.0]}}, "backward": {"rev-vdW-DF2_zero_point_change_to_the_top_eV": 0.0, "rev-vdW-DF2_prefactor_over_the_top_at_300_°C_per_s": "1.0e+12", "log10_rate_constant_per_s": {"rev-vdW-DF2": [5.6, 6.7, 7.5], "r²SCAN+rVV10": [5.8, 6.9, 7.6], "optB88-vdW": [5.8, 6.9, 7.6], "RPBE": [5.0, 6.2, 7.1], "range": [0.8, 0.7, 0.5], "range_without_RPBE": [0.2, 0.2, 0.1]}}}, "in_rev-vdW-DF2": {"apart": {"Al(Me-amd)I*": "Al to 2 Al and 1 Cu; N to 1 Al (×2); C to 1 Al", "AlI*": "Al to 3 Al and 2 Cu; I to 1 Al", "Me-amd*": "N to 1 Al (×2)"}, "along_the_path": {"before": {"eV_against_the_top_on_the_structures_mesh": -0.36, "parting_Al1–N12_Å": 2.03, "bonded": "Al to 2 Al and 1 Cu; N to 1 Al (×2)"}, "top": {"eV_against_the_top_on_the_structures_mesh": 0.0, "parting_Al1–N12_Å": 3.18, "bonded": "Al to 1 Al and 1 Cu; N to 1 Al (×2)"}, "after": {"eV_against_the_top_on_the_structures_mesh": -0.21, "parting_Al1–N12_Å": 4.36, "bonded": "Al to 2 Al and 2 Cu; N to 1 Al (×2)"}}, "at_the_top": {"bonds_to_the_slab_Å": {"Al1–Cu(s)": [2.34], "Al1–Al(s)": [2.52], "N6–Al(s)": [1.96], "N12–Al(s)": [1.95]}, "own_bonds_Å": {"C2–N6": 1.47, "N6–C7": 1.34, "C7–C8": 1.51, "C7–N12": 1.35, "N12–C13": 1.48, "Al1–I17": 2.55}, "bader_charge_e": -0.75, "bader_charges_e": {"Al1": 0.92, "C2": 0.3, "N6": -1.37, "C7": 0.99, "C8": 0.01, "N12": -1.36, "C13": 0.3, "I17": -0.72}, "work_function_eV": {"clean": 4.09, "with_it": 3.84}, "d_band_centre_of_the_bonded_atoms_when_clean_eV": -3.45, "largest_move_of_a_slab_atom_Å": 0.47, "wavenumbers_cm-1": "9 20 56 71 80 91 111 129 148 180 208 221 234 241 249 311 363 391 435 517 554 630 827 959 1002 1022 1078 1087 1105 1120 1143 1342 1358 1375 1407 1413 1433 1435 1440 1448 1461 1490 2906 2909 2945 2964 2969 2995 2998 3023 3063", "structure_Å": "Al1 0.00 0.00 2.02; C2 3.86 -1.08 2.87; H3 4.95 -0.91 2.97; H4 3.74 -2.04 2.35; H5 3.41 -1.17 3.86; N6 3.21 -0.03 2.07; C7 3.02 1.16 2.65; C8 3.57 1.39 4.04; H9 2.89 0.99 4.80; H10 4.54 0.89 4.15; H11 3.71 2.46 4.23; N12 2.34 2.15 2.04; C13 1.84 3.24 2.90; H14 2.62 3.99 3.13; H15 1.04 3.76 2.35; H16 1.41 2.85 3.83; I17 -0.01 -0.43 4.54; Cu(s) 0.26 -1.05 -0.05; Al(s) -0.84 1.54 0.21; Al(s) 2.72 -0.64 0.27; Al(s) 2.47 2.72 0.17"}}, "doubts": ["Some of these results are doubtful; see the notes after them."], "notes_on_the_results": {"doubts": ["On a rigid slab the saddle has no imaginary mode, so its lowest one is left out of the rates."]}, "run_times": ["a search for a fragment's poses with the learned potential PET-MAD (132 atoms): 1,209 s on 16 vCPUs (Intel Xeon).", "a search for a step's saddles with the learned potential PET-MAD (132 atoms): 2,248 s on 16 vCPUs (Intel Xeon).", "rev-vdW-DF2 search for a saddle and its ends in our DFT code, with the learned potential PET-MAD choosing the steps (132 atoms): 2,482 s on 16 vCPUs (AMD EPYC).", "rev-vdW-DF2 relaxation of a slab in our DFT code (115 atoms): 109 s on 16 vCPUs (Intel Xeon).", "rev-vdW-DF2 single point on a slab in our DFT code, with a search for lower electronic states, 3 runs (115 to 132 atoms): 36 to 541 s each on 16 vCPUs (AMD EPYC).", "r²SCAN+rVV10 single point on a slab in our DFT code, with a search for lower electronic states, 2 runs (115 to 132 atoms): 228 to 345 s each on 16 vCPUs (AMD EPYC).", "optB88-vdW single point on a slab in our DFT code, with a search for lower electronic states, 2 runs (115 to 132 atoms): 135 to 179 s each on 16 vCPUs (Intel Xeon).", "RPBE single point on a slab in our DFT code, with a search for lower electronic states, 2 runs (115 to 132 atoms): 85 to 191 s each on 16 vCPUs (AMD EPYC, Intel Xeon).", "searches for saddles and their ends with a learned potential, and not DFT (132 atoms): 18 s on one shared H100.", "rev-vdW-DF2 force constants of an adsorbate by finite differences in our DFT code, 3 runs (132 atoms): 1,127 to 2,294 s each on 16 vCPUs (AMD EPYC, Intel Xeon)."]}